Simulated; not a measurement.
{"series": "the dangling bonds of one stack, in a stack of SiO₂ on the polar faces of Al₀.₂₅Ga₀.₇₅N", "what_changes": "its site", "about": "These values are gathered from the members' own records, and the series may have further members that aren't given here. A pair of members is compared in the methods that have both. The methods disagree on it if two put it in opposite orders, each by more than any stated margin, and it's otherwise too close to tell if one is within that margin. Signs are counted likewise. A percentage is null where the mean size is within the margin. Agreement between methods doesn't show that they're right.", "quantities": [{"quantity": "the level +1/0, in eV over the valence edge of Al₀.₂₅Ga₀.₇₅N", "methods_and_checks": ["Plane-wave PAW DFT, with waves that fade out about a cutoff of 510 eV and end at 561, the one k-point (¼, ¼, ¼) and 0.01 eV of Gaussian smearing. The meta-GGA r²SCAN and the screened hybrid HSE06 each relaxed all the atoms, at a fixed lattice. Each cell is a periodic stack of 200 to 350 atoms or so, and a charge's images are corrected for in a model of layered dielectrics. Each charge has the lowest form that a search found near that site with the charge kept at the defect. Where a level lies outside the stack's gap, one of its charges is only metastable, and may lie several eV over a form that gives its carrier to the bands. A layer's band edges are calculated apart, in the same functional on a k-mesh, and lined up by the potential at its inner atoms. They are the bulk material's, and lack a thin layer's confinement, though a monolayer's are those of the lone sheet. A crystal's have r²SCAN's shift from spin–orbit coupling, which nothing else has, and a glass's lie in the tails of its bands. Against 10 measured levels of dangling bonds at Si and SiC under SiO₂, HSE06 was 0.58 eV off on average (28% of the gap). That failed our check, as it did no better between like cases than predicting no change. On Si its +1/0 levels were on average 0.31 eV too low (28%), and its 0/−1 levels 0.13 eV too high (12%). On SiC those of a C adatom over a second-layer C, which may not be the measured centre, were 2.01 eV too high (62%). On the hollow site, which was tried afterwards, its +1/0 level was 0.43 eV too low (13%), and its 0/−1 level 0.92 eV too high (28%). Against 46 measured levels of main-group defects in bulk crystals, placed in the middle of such stacks' channels, HSE06 gave a value for 43, and was 0.13 eV off on average (7% of the gap). That missed our marks, but beat predicting no change between like cases. Against 24 measured levels of transition metals placed likewise, HSE06 was 0.18 eV off on average (13% of the gap). That passed our check. Against 9 measured levels in insulators, which are less surely assigned, HSE06 gave a value for 7, and was 0.54 eV off on average (8% of the insulator's calculated gap), mostly too low. That missed our marks, but beat predicting no change between like cases. Against 36 measured valence offsets at insulators, HSE06 was 0.73 eV off on average (36% of their size), mostly too low. That missed our marks, but beat predicting no change between like cases. HSE06's isotropic hyperfine couplings were a median of 22% from 9 measured ones. That missed our marks, but beat predicting no change between like cases."], "members": [{"member": "a dangling bond on Ga, backed by three N, 0.5 Å into the Al₀.₂₅Ga₀.₇₅N from interface 1, the metal face, (0001), of Al₀.₂₅Ga₀.₇₅N under SiO₂ (at H155)", "HSE06": 3.16, "HISS": 3.62, "TASK": 2.41, "r²SCAN": 2.45}, {"member": "a dangling bond on Ga, backed by three N, 0.6 Å into the Al₀.₂₅Ga₀.₇₅N from interface 1, the metal face, (0001), of Al₀.₂₅Ga₀.₇₅N under SiO₂ (at H156)", "HSE06": 3.08, "HISS": 3.58, "TASK": 2.51, "r²SCAN": 2.38}, {"member": "a dangling bond on N, backed by three Ga, 1.1 Å into the Al₀.₂₅Ga₀.₇₅N from interface 2, the N face, (000-1), of Al₀.₂₅Ga₀.₇₅N under SiO₂ (at H176)", "note": "In HSE06's charge +1 every held start rebonded, so that the defect left the site at which it was made, or spread into the glass. A level to a charge that stayed includes that rearrangement, which needn't be undone when the carrier returns. In charge +1 the atoms ended in different forms in HSE06 and r²SCAN, so part of their difference is one of structure. A cell of twice the area moves HSE06's energy of charge +1 by -0.31 eV, so the values aren't converged to better than that.", "HSE06": 1.69, "HISS": 1.91, "TASK": 0.99, "r²SCAN": -0.63}], "agreement": {"margin": 0.05, "HISS against HSE06": {"on_each_member's_sign": {"agree": 3, "disagree": 0}, "on_each_pair's_order": {"agree": 2, "disagree": 0, "too_close_to_tell": 1}, "mean_difference": 0.393, "mean_absolute_difference_as_percent_of_the_mean_size": 14.9, "mean_absolute_difference_in_changes_between_members_as_percent_of_their_mean_size": 19.0}, "TASK against HSE06": {"on_each_member's_sign": {"agree": 3, "disagree": 0}, "on_each_pair's_order": {"agree": 2, "disagree": 1}, "mean_difference": -0.673, "mean_absolute_difference_as_percent_of_the_mean_size": 25.5, "mean_absolute_difference_in_changes_between_members_as_percent_of_their_mean_size": 12.2}, "r²SCAN against HSE06": {"on_each_member's_sign": {"agree": 2, "disagree": 1}, "on_each_pair's_order": {"agree": 3, "disagree": 0}, "mean_difference": -1.24, "mean_absolute_difference_as_percent_of_the_mean_size": 47.0, "mean_absolute_difference_in_changes_between_members_as_percent_of_their_mean_size": 110.2}}}, {"quantity": "the level 0/−1, in eV over the valence edge of Al₀.₂₅Ga₀.₇₅N", "methods_and_checks": ["Plane-wave PAW DFT, with waves that fade out about a cutoff of 510 eV and end at 561, the one k-point (¼, ¼, ¼) and 0.01 eV of Gaussian smearing. The meta-GGA r²SCAN and the screened hybrid HSE06 each relaxed all the atoms, at a fixed lattice. Each cell is a periodic stack of 200 to 350 atoms or so, and a charge's images are corrected for in a model of layered dielectrics. Each charge has the lowest form that a search found near that site with the charge kept at the defect. Where a level lies outside the stack's gap, one of its charges is only metastable, and may lie several eV over a form that gives its carrier to the bands. A layer's band edges are calculated apart, in the same functional on a k-mesh, and lined up by the potential at its inner atoms. They are the bulk material's, and lack a thin layer's confinement, though a monolayer's are those of the lone sheet. A crystal's have r²SCAN's shift from spin–orbit coupling, which nothing else has, and a glass's lie in the tails of its bands. Against 10 measured levels of dangling bonds at Si and SiC under SiO₂, HSE06 was 0.58 eV off on average (28% of the gap). That failed our check, as it did no better between like cases than predicting no change. On Si its +1/0 levels were on average 0.31 eV too low (28%), and its 0/−1 levels 0.13 eV too high (12%). On SiC those of a C adatom over a second-layer C, which may not be the measured centre, were 2.01 eV too high (62%). On the hollow site, which was tried afterwards, its +1/0 level was 0.43 eV too low (13%), and its 0/−1 level 0.92 eV too high (28%). Against 46 measured levels of main-group defects in bulk crystals, placed in the middle of such stacks' channels, HSE06 gave a value for 43, and was 0.13 eV off on average (7% of the gap). That missed our marks, but beat predicting no change between like cases. Against 24 measured levels of transition metals placed likewise, HSE06 was 0.18 eV off on average (13% of the gap). That passed our check. Against 9 measured levels in insulators, which are less surely assigned, HSE06 gave a value for 7, and was 0.54 eV off on average (8% of the insulator's calculated gap), mostly too low. That missed our marks, but beat predicting no change between like cases. Against 36 measured valence offsets at insulators, HSE06 was 0.73 eV off on average (36% of their size), mostly too low. That missed our marks, but beat predicting no change between like cases. HSE06's isotropic hyperfine couplings were a median of 22% from 9 measured ones. That missed our marks, but beat predicting no change between like cases."], "members": [{"member": "a dangling bond on Ga, backed by three N, 0.5 Å into the Al₀.₂₅Ga₀.₇₅N from interface 1, the metal face, (0001), of Al₀.₂₅Ga₀.₇₅N under SiO₂ (at H155)", "HSE06": 3.67, "HISS": 4.26, "TASK": 3.4, "r²SCAN": 3.05}, {"member": "a dangling bond on Ga, backed by three N, 0.6 Å into the Al₀.₂₅Ga₀.₇₅N from interface 1, the metal face, (0001), of Al₀.₂₅Ga₀.₇₅N under SiO₂ (at H156)", "HSE06": 3.74, "HISS": 4.25, "TASK": 3.61, "r²SCAN": 3.13}, {"member": "a dangling bond on N, backed by three Ga, 1.1 Å into the Al₀.₂₅Ga₀.₇₅N from interface 2, the N face, (000-1), of Al₀.₂₅Ga₀.₇₅N under SiO₂ (at H173)", "HSE06": 1.94, "HISS": 2.39, "TASK": 1.45, "r²SCAN": 1.42}, {"member": "a dangling bond on N, backed by three Ga, 1.1 Å into the Al₀.₂₅Ga₀.₇₅N from interface 2, the N face, (000-1), of Al₀.₂₅Ga₀.₇₅N under SiO₂ (at H176)", "note": "In HSE06's charge +1 every held start rebonded, so that the defect left the site at which it was made, or spread into the glass. A level to a charge that stayed includes that rearrangement, which needn't be undone when the carrier returns. In charge +1 the atoms ended in different forms in HSE06 and r²SCAN, so part of their difference is one of structure. A cell of twice the area moves HSE06's energy of charge +1 by -0.31 eV, so the values aren't converged to better than that.", "HSE06": 1.99, "HISS": 2.4, "TASK": 1.55, "r²SCAN": 1.49}, {"member": "a dangling bond on N, backed by two Al and one Ga, 1.0 Å into the Al₀.₂₅Ga₀.₇₅N from interface 2, the N face, (000-1), of Al₀.₂₅Ga₀.₇₅N under SiO₂ (at H174)", "HSE06": 1.78, "HISS": 2.23, "TASK": 1.32, "r²SCAN": 1.27}, {"member": "a dangling bond on N, backed by two Ga and one Al, 1.1 Å into the Al₀.₂₅Ga₀.₇₅N from interface 2, the N face, (000-1), of Al₀.₂₅Ga₀.₇₅N under SiO₂ (at H175)", "HSE06": 1.75, "HISS": 2.21, "TASK": 1.23, "r²SCAN": 1.24}], "agreement": {"margin": 0.05, "HISS against HSE06": {"on_each_member's_sign": {"agree": 6, "disagree": 0}, "on_each_pair's_order": {"agree": 12, "disagree": 0, "too_close_to_tell": 3}, "mean_difference": 0.478, "mean_absolute_difference_as_percent_of_the_mean_size": 19.3, "mean_absolute_difference_in_changes_between_members_as_percent_of_their_mean_size": 7.0}, "TASK against HSE06": {"on_each_member's_sign": {"agree": 6, "disagree": 0}, "on_each_pair's_order": {"agree": 13, "disagree": 0, "too_close_to_tell": 2}, "mean_difference": -0.385, "mean_absolute_difference_as_percent_of_the_mean_size": 15.5, "mean_absolute_difference_in_changes_between_members_as_percent_of_their_mean_size": 16.8}, "r²SCAN against HSE06": {"on_each_member's_sign": {"agree": 6, "disagree": 0}, "on_each_pair's_order": {"agree": 13, "disagree": 0, "too_close_to_tell": 2}, "mean_difference": -0.545, "mean_absolute_difference_as_percent_of_the_mean_size": 22.0, "mean_absolute_difference_in_changes_between_members_as_percent_of_their_mean_size": 5.8}}}, {"quantity": "the formation energy of charge +1, in eV, from the site with its H, with atoms exchanged with their elements and the Fermi level at the valence edge of Al₀.₂₅Ga₀.₇₅N", "methods_and_checks": ["Plane-wave PAW DFT, with waves that fade out about a cutoff of 510 eV and end at 561, the one k-point (¼, ¼, ¼) and 0.01 eV of Gaussian smearing. The meta-GGA r²SCAN and the screened hybrid HSE06 each relaxed all the atoms, at a fixed lattice. Each cell is a periodic stack of 200 to 350 atoms or so, and a charge's images are corrected for in a model of layered dielectrics. Each charge has the lowest form that a search found near that site with the charge kept at the defect. Where a level lies outside the stack's gap, one of its charges is only metastable, and may lie several eV over a form that gives its carrier to the bands. A layer's band edges are calculated apart, in the same functional on a k-mesh, and lined up by the potential at its inner atoms. They are the bulk material's, and lack a thin layer's confinement, though a monolayer's are those of the lone sheet. A crystal's have r²SCAN's shift from spin–orbit coupling, which nothing else has, and a glass's lie in the tails of its bands. Against 10 measured levels of dangling bonds at Si and SiC under SiO₂, HSE06 was 0.58 eV off on average (28% of the gap). That failed our check, as it did no better between like cases than predicting no change. On Si its +1/0 levels were on average 0.31 eV too low (28%), and its 0/−1 levels 0.13 eV too high (12%). On SiC those of a C adatom over a second-layer C, which may not be the measured centre, were 2.01 eV too high (62%). On the hollow site, which was tried afterwards, its +1/0 level was 0.43 eV too low (13%), and its 0/−1 level 0.92 eV too high (28%). Against 46 measured levels of main-group defects in bulk crystals, placed in the middle of such stacks' channels, HSE06 gave a value for 43, and was 0.13 eV off on average (7% of the gap). That missed our marks, but beat predicting no change between like cases. Against 24 measured levels of transition metals placed likewise, HSE06 was 0.18 eV off on average (13% of the gap). That passed our check. Against 9 measured levels in insulators, which are less surely assigned, HSE06 gave a value for 7, and was 0.54 eV off on average (8% of the insulator's calculated gap), mostly too low. That missed our marks, but beat predicting no change between like cases. Against 36 measured valence offsets at insulators, HSE06 was 0.73 eV off on average (36% of their size), mostly too low. That missed our marks, but beat predicting no change between like cases. HSE06's isotropic hyperfine couplings were a median of 22% from 9 measured ones. That missed our marks, but beat predicting no change between like cases."], "members": [{"member": "a dangling bond on Ga, backed by three N, 0.5 Å into the Al₀.₂₅Ga₀.₇₅N from interface 1, the metal face, (0001), of Al₀.₂₅Ga₀.₇₅N under SiO₂ (at H155)", "HSE06": -2.11, "HISS": -2.44, "r²SCAN": -1.43}, {"member": "a dangling bond on Ga, backed by three N, 0.6 Å into the Al₀.₂₅Ga₀.₇₅N from interface 1, the metal face, (0001), of Al₀.₂₅Ga₀.₇₅N under SiO₂ (at H156)", "HSE06": -2.01, "HISS": -2.38, "r²SCAN": -1.33}, {"member": "a dangling bond on N, backed by three Ga, 1.1 Å into the Al₀.₂₅Ga₀.₇₅N from interface 2, the N face, (000-1), of Al₀.₂₅Ga₀.₇₅N under SiO₂ (at H176)", "note": "In HSE06's charge +1 every held start rebonded, so that the defect left the site at which it was made, or spread into the glass. A level to a charge that stayed includes that rearrangement, which needn't be undone when the carrier returns. In charge +1 the atoms ended in different forms in HSE06 and r²SCAN, so part of their difference is one of structure. A cell of twice the area moves HSE06's energy of charge +1 by -0.31 eV, so the values aren't converged to better than that.", "HSE06": 0.69, "HISS": 0.51, "r²SCAN": 2.86}], "agreement": {"margin": 0.05, "all methods": {"on_each_member's_sign": {"agree": 3, "disagree": 0}, "on_each_pair's_order": {"agree": 3, "disagree": 0}}, "HISS against HSE06": {"on_each_member's_sign": {"agree": 3, "disagree": 0}, "on_each_pair's_order": {"agree": 3, "disagree": 0}, "mean_difference": -0.293, "mean_absolute_difference_as_percent_of_the_mean_size": 18.3, "mean_absolute_difference_in_changes_between_members_as_percent_of_their_mean_size": 6.8}, "r²SCAN against HSE06": {"on_each_member's_sign": {"agree": 3, "disagree": 0}, "on_each_pair's_order": {"agree": 3, "disagree": 0}, "mean_difference": 1.18, "mean_absolute_difference_as_percent_of_the_mean_size": 73.4, "mean_absolute_difference_in_changes_between_members_as_percent_of_their_mean_size": 53.2}}}, {"quantity": "the formation energy of charge 0, in eV, from the site with its H, with atoms exchanged with their elements", "methods_and_checks": ["Plane-wave PAW DFT, with waves that fade out about a cutoff of 510 eV and end at 561, the one k-point (¼, ¼, ¼) and 0.01 eV of Gaussian smearing. The meta-GGA r²SCAN and the screened hybrid HSE06 each relaxed all the atoms, at a fixed lattice. Each cell is a periodic stack of 200 to 350 atoms or so, and a charge's images are corrected for in a model of layered dielectrics. Each charge has the lowest form that a search found near that site with the charge kept at the defect. Where a level lies outside the stack's gap, one of its charges is only metastable, and may lie several eV over a form that gives its carrier to the bands. A layer's band edges are calculated apart, in the same functional on a k-mesh, and lined up by the potential at its inner atoms. They are the bulk material's, and lack a thin layer's confinement, though a monolayer's are those of the lone sheet. A crystal's have r²SCAN's shift from spin–orbit coupling, which nothing else has, and a glass's lie in the tails of its bands. Against 10 measured levels of dangling bonds at Si and SiC under SiO₂, HSE06 was 0.58 eV off on average (28% of the gap). That failed our check, as it did no better between like cases than predicting no change. On Si its +1/0 levels were on average 0.31 eV too low (28%), and its 0/−1 levels 0.13 eV too high (12%). On SiC those of a C adatom over a second-layer C, which may not be the measured centre, were 2.01 eV too high (62%). On the hollow site, which was tried afterwards, its +1/0 level was 0.43 eV too low (13%), and its 0/−1 level 0.92 eV too high (28%). Against 46 measured levels of main-group defects in bulk crystals, placed in the middle of such stacks' channels, HSE06 gave a value for 43, and was 0.13 eV off on average (7% of the gap). That missed our marks, but beat predicting no change between like cases. Against 24 measured levels of transition metals placed likewise, HSE06 was 0.18 eV off on average (13% of the gap). That passed our check. Against 9 measured levels in insulators, which are less surely assigned, HSE06 gave a value for 7, and was 0.54 eV off on average (8% of the insulator's calculated gap), mostly too low. That missed our marks, but beat predicting no change between like cases. Against 36 measured valence offsets at insulators, HSE06 was 0.73 eV off on average (36% of their size), mostly too low. That missed our marks, but beat predicting no change between like cases. HSE06's isotropic hyperfine couplings were a median of 22% from 9 measured ones. That missed our marks, but beat predicting no change between like cases."], "members": [{"member": "a dangling bond on Ga, backed by three N, 0.5 Å into the Al₀.₂₅Ga₀.₇₅N from interface 1, the metal face, (0001), of Al₀.₂₅Ga₀.₇₅N under SiO₂ (at H155)", "HSE06": 1.05, "HISS": 1.18, "r²SCAN": 1.02}, {"member": "a dangling bond on Ga, backed by three N, 0.6 Å into the Al₀.₂₅Ga₀.₇₅N from interface 1, the metal face, (0001), of Al₀.₂₅Ga₀.₇₅N under SiO₂ (at H156)", "HSE06": 1.07, "HISS": 1.19, "r²SCAN": 1.05}, {"member": "a dangling bond on N, backed by three Ga, 1.1 Å into the Al₀.₂₅Ga₀.₇₅N from interface 2, the N face, (000-1), of Al₀.₂₅Ga₀.₇₅N under SiO₂ (at H173)", "HSE06": 2.7, "HISS": 2.73, "r²SCAN": 2.57}, {"member": "a dangling bond on N, backed by three Ga, 1.1 Å into the Al₀.₂₅Ga₀.₇₅N from interface 2, the N face, (000-1), of Al₀.₂₅Ga₀.₇₅N under SiO₂ (at H176)", "note": "In HSE06's charge +1 every held start rebonded, so that the defect left the site at which it was made, or spread into the glass. A level to a charge that stayed includes that rearrangement, which needn't be undone when the carrier returns. In charge +1 the atoms ended in different forms in HSE06 and r²SCAN, so part of their difference is one of structure. A cell of twice the area moves HSE06's energy of charge +1 by -0.31 eV, so the values aren't converged to better than that.", "HSE06": 2.38, "HISS": 2.41, "r²SCAN": 2.23}, {"member": "a dangling bond on N, backed by two Al and one Ga, 1.0 Å into the Al₀.₂₅Ga₀.₇₅N from interface 2, the N face, (000-1), of Al₀.₂₅Ga₀.₇₅N under SiO₂ (at H174)", "HSE06": 2.56, "HISS": 2.6, "r²SCAN": 2.43}, {"member": "a dangling bond on N, backed by two Ga and one Al, 1.1 Å into the Al₀.₂₅Ga₀.₇₅N from interface 2, the N face, (000-1), of Al₀.₂₅Ga₀.₇₅N under SiO₂ (at H175)", "HSE06": 2.7, "HISS": 2.73, "r²SCAN": 2.57}], "agreement": {"margin": 0.05, "all methods": {"on_each_member's_sign": {"agree": 6, "disagree": 0}, "on_each_pair's_order": {"agree": 13, "disagree": 0, "too_close_to_tell": 2}}, "HISS against HSE06": {"on_each_member's_sign": {"agree": 6, "disagree": 0}, "on_each_pair's_order": {"agree": 13, "disagree": 0, "too_close_to_tell": 2}, "mean_difference": 0.0633, "mean_absolute_difference_as_percent_of_the_mean_size": 3.0, "mean_absolute_difference_in_changes_between_members_as_percent_of_their_mean_size": 5.9}, "r²SCAN against HSE06": {"on_each_member's_sign": {"agree": 6, "disagree": 0}, "on_each_pair's_order": {"agree": 13, "disagree": 0, "too_close_to_tell": 2}, "mean_difference": -0.0983, "mean_absolute_difference_as_percent_of_the_mean_size": 4.7, "mean_absolute_difference_in_changes_between_members_as_percent_of_their_mean_size": 7.1}}}, {"quantity": "the formation energy of charge −1, in eV, from the site with its H, with atoms exchanged with their elements and the Fermi level at the valence edge of Al₀.₂₅Ga₀.₇₅N", "methods_and_checks": ["Plane-wave PAW DFT, with waves that fade out about a cutoff of 510 eV and end at 561, the one k-point (¼, ¼, ¼) and 0.01 eV of Gaussian smearing. The meta-GGA r²SCAN and the screened hybrid HSE06 each relaxed all the atoms, at a fixed lattice. Each cell is a periodic stack of 200 to 350 atoms or so, and a charge's images are corrected for in a model of layered dielectrics. Each charge has the lowest form that a search found near that site with the charge kept at the defect. Where a level lies outside the stack's gap, one of its charges is only metastable, and may lie several eV over a form that gives its carrier to the bands. A layer's band edges are calculated apart, in the same functional on a k-mesh, and lined up by the potential at its inner atoms. They are the bulk material's, and lack a thin layer's confinement, though a monolayer's are those of the lone sheet. A crystal's have r²SCAN's shift from spin–orbit coupling, which nothing else has, and a glass's lie in the tails of its bands. Against 10 measured levels of dangling bonds at Si and SiC under SiO₂, HSE06 was 0.58 eV off on average (28% of the gap). That failed our check, as it did no better between like cases than predicting no change. On Si its +1/0 levels were on average 0.31 eV too low (28%), and its 0/−1 levels 0.13 eV too high (12%). On SiC those of a C adatom over a second-layer C, which may not be the measured centre, were 2.01 eV too high (62%). On the hollow site, which was tried afterwards, its +1/0 level was 0.43 eV too low (13%), and its 0/−1 level 0.92 eV too high (28%). Against 46 measured levels of main-group defects in bulk crystals, placed in the middle of such stacks' channels, HSE06 gave a value for 43, and was 0.13 eV off on average (7% of the gap). That missed our marks, but beat predicting no change between like cases. Against 24 measured levels of transition metals placed likewise, HSE06 was 0.18 eV off on average (13% of the gap). That passed our check. Against 9 measured levels in insulators, which are less surely assigned, HSE06 gave a value for 7, and was 0.54 eV off on average (8% of the insulator's calculated gap), mostly too low. That missed our marks, but beat predicting no change between like cases. Against 36 measured valence offsets at insulators, HSE06 was 0.73 eV off on average (36% of their size), mostly too low. That missed our marks, but beat predicting no change between like cases. HSE06's isotropic hyperfine couplings were a median of 22% from 9 measured ones. That missed our marks, but beat predicting no change between like cases."], "members": [{"member": "a dangling bond on Ga, backed by three N, 0.5 Å into the Al₀.₂₅Ga₀.₇₅N from interface 1, the metal face, (0001), of Al₀.₂₅Ga₀.₇₅N under SiO₂ (at H155)", "HSE06": 4.72, "HISS": 5.44, "r²SCAN": 4.07}, {"member": "a dangling bond on Ga, backed by three N, 0.6 Å into the Al₀.₂₅Ga₀.₇₅N from interface 1, the metal face, (0001), of Al₀.₂₅Ga₀.₇₅N under SiO₂ (at H156)", "HSE06": 4.8, "HISS": 5.44, "r²SCAN": 4.17}, {"member": "a dangling bond on N, backed by three Ga, 1.1 Å into the Al₀.₂₅Ga₀.₇₅N from interface 2, the N face, (000-1), of Al₀.₂₅Ga₀.₇₅N under SiO₂ (at H173)", "HSE06": 4.63, "HISS": 5.13, "r²SCAN": 3.99}, {"member": "a dangling bond on N, backed by three Ga, 1.1 Å into the Al₀.₂₅Ga₀.₇₅N from interface 2, the N face, (000-1), of Al₀.₂₅Ga₀.₇₅N under SiO₂ (at H176)", "note": "In HSE06's charge +1 every held start rebonded, so that the defect left the site at which it was made, or spread into the glass. A level to a charge that stayed includes that rearrangement, which needn't be undone when the carrier returns. In charge +1 the atoms ended in different forms in HSE06 and r²SCAN, so part of their difference is one of structure. A cell of twice the area moves HSE06's energy of charge +1 by -0.31 eV, so the values aren't converged to better than that.", "HSE06": 4.37, "HISS": 4.81, "r²SCAN": 3.72}, {"member": "a dangling bond on N, backed by two Al and one Ga, 1.0 Å into the Al₀.₂₅Ga₀.₇₅N from interface 2, the N face, (000-1), of Al₀.₂₅Ga₀.₇₅N under SiO₂ (at H174)", "HSE06": 4.34, "HISS": 4.83, "r²SCAN": 3.7}, {"member": "a dangling bond on N, backed by two Ga and one Al, 1.1 Å into the Al₀.₂₅Ga₀.₇₅N from interface 2, the N face, (000-1), of Al₀.₂₅Ga₀.₇₅N under SiO₂ (at H175)", "HSE06": 4.45, "HISS": 4.93, "r²SCAN": 3.81}], "agreement": {"margin": 0.05, "all methods": {"on_each_member's_sign": {"agree": 6, "disagree": 0}, "on_each_pair's_order": {"agree": 13, "disagree": 0, "too_close_to_tell": 2}}, "HISS against HSE06": {"on_each_member's_sign": {"agree": 6, "disagree": 0}, "on_each_pair's_order": {"agree": 13, "disagree": 0, "too_close_to_tell": 2}, "mean_difference": 0.545, "mean_absolute_difference_as_percent_of_the_mean_size": 12.0, "mean_absolute_difference_in_changes_between_members_as_percent_of_their_mean_size": 53.5}, "r²SCAN against HSE06": {"on_each_member's_sign": {"agree": 6, "disagree": 0}, "on_each_pair's_order": {"agree": 14, "disagree": 0, "too_close_to_tell": 1}, "mean_difference": -0.642, "mean_absolute_difference_as_percent_of_the_mean_size": 14.1, "mean_absolute_difference_in_changes_between_members_as_percent_of_their_mean_size": 3.7}}}]}